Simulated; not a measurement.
{"formula": "FeVTe3", "space_group": "P2_1/m", "property": "relaxed structure and formation energy", "method": {"name": "r²SCAN+rVV10", "program": "dft", "known_error": "On layered crystals in our tests, it missed measured formation enthalpies by 0.08 eV per atom and volumes by 1.9% on average. Its competing phases and elements may have used any of our builds. Put on one zero, their energies agreed within 0.13 meV per atom in nine of ten, but about one magnetic run in fifty ended in another state."}, "notes": ["A learned potential took the relaxation's first steps, and DFT finished it. No distortion of lower symmetry was looked for, except any that an order of spins or orbitals brings, so the crystal may be unstable against one.", "The values with spin–orbit coupling rest on a further run, with no atom moved and the spins started along c. All the others leave it out.", "The hull is built from a list of measured and predicted phases of these elements, in the same method. Most of those were relaxed by a learned potential and then loosely by DFT, which in a few left the potential's cell as it was.", "In our tests the cohesive energies of 22 transition metals missed by 0.4 eV per atom on average, and a compound carries its elements' errors in proportion.", "A label such as Te1 counts that element's sites, in the structure's order.", "The formation energy is relative to ferromagnetic bcc Fe, bcc V and trigonal Te.", "Our list of phases has no other structure of this formula, so none was compared.", "r²SCAN+rVV10 can give a metal moments that are too large, or that the real one lacks, and can choose the wrong order."], "caution": "Some of these results are doubtful; see the notes after them.", "values": {"formation_energy_eV_per_atom": -0.304, "energy_above_hull_meV_per_atom": 65, "cohesive_energy_eV_per_atom": 3.78, "band_gap_eV": 0.0, "states_at_fermi_level_per_eV_per_atom": 0.18, "unenhanced_sommerfeld_coefficient_mJ_per_K2_per_mol_of_atoms": 0.43, "density_g_per_cm3": 6.29, "volume_Å3_per_atom": 25.86, "magnetic_order": "antiferromagnetic", "kind_of_order_is_decided_in_this_method": true, "net_moment_μB_per_formula_unit": 0.0, "formation_energy_with_spin_orbit_eV_per_atom": -0.3, "band_gap_with_spin_orbit_eV": 0.0, "states_at_fermi_level_with_spin_orbit_per_eV_per_atom": 0.21, "dimensions_of_bonding": 2, "is_polar": false, "nearest_neighbours_Å": {"Fe–Te": 2.5, "V–Te": 2.71}, "neighbours": {"Fe": "4 Te (1 at 2.50, 1 at 2.59 and 2 at 2.60 Å), 2 V at 2.87 Å and 2 Fe at 2.89 Å [FeTe₄ tetrahedron, angles 90 to 121°]", "V": "6 Te at 2.71 to 2.80 Å and 2 Fe at 2.87 Å [VTe₆ octahedron, angles 82 to 107°]", "Te1": "3 Fe (1 at 2.59 and 2 at 2.60 Å) and 1 V at 2.80 Å", "Te2": "1 Fe at 2.50 Å and 2 V at 2.71 Å", "Te3": "3 V (2 at 2.76 and 1 at 2.77 Å)"}, "shortest_distances_of_other_pairs_Å": {"V–V": 3.66}, "lowest_mixture_of_other_formulas": [{"formula": "VTe2", "space_group": "Pa-3", "share_of_atoms": 0.6, "formation_energy_eV_per_atom": -0.547, "structure_is_by_analogy": true}, {"formula": "FeTe", "space_group": "Cmme", "share_of_atoms": 0.4, "formation_energy_eV_per_atom": -0.103, "structure_is_from": "the Materials Project"}], "energy_above_that_mixture_meV_per_atom": 65}, "structure": {"cell": {"a": 7.577, "b": 3.665, "c": 10.284, "beta": 115.09}, "sites": [["Fe", "2e", 0.0417, 0.25, 0.4079], ["V", "2e", 0.9601, 0.25, 0.8078], ["Te", "2e", 0.2268, 0.25, 0.6851], ["Te", "2e", 0.3185, 0.25, 0.3357], ["Te", "2e", 0.7922, 0.25, -0.0001]], "relaxed_in": "r²SCAN+rVV10", "before_relaxation": {"source": "a calculated one from the Alexandria database", "space_group": "P2_1/m", "cell": {"a": 7.894, "b": 3.424, "c": 10.223, "beta": 112.33}, "sites": [["Fe", "2e", 0.027, 0.25, 0.4146], ["V", "2e", 0.9679, 0.25, 0.7962], ["Te", "2e", 0.2355, 0.25, 0.6877], ["Te", "2e", 0.3002, 0.25, 0.3384], ["Te", "2e", 0.8069, 0.25, 0.0026]]}}, "notes_on_the_results": {"notes": ["The states at the Fermi level are averaged over about 0.1 eV. Its bands overlap so little that this average may be what gives it most of them, so they and the Sommerfeld coefficient are only rough.", "Through its 4 Te, Fe shares edges with 2 Fe and 2 V, and corners with 2 Fe (Fe–Te–Fe 90°) and 1 V. Through its 6 Te, V shares edges with 2 Fe and 4 V, and a corner with 1 Fe.", "The strongest bonds, judged by their lengths, form layers, and the shortest contact between those is Te–Te at 3.80 Å.", "It has no gap, as the valence and conduction bands overlap, by at least 0.15 eV.", "With spin–orbit coupling it has no gap, as the valence and conduction bands overlap by at least 0.11 eV. Without it there is none, as they overlap by at least 0.15 eV. The two overlaps come from different k-points, so a change in them needn't all be the coupling's.", "Its bands, in r²SCAN+rVV10, touch or overlap only slightly, and that functional can close a real gap."]}, "run_times": {"relaxation_and_ground_state": ["The learned potential PET-OMat, first guess at the structure, which DFT may not use (10 atoms): 13 s on 4 vCPUs (AMD EPYC).", "r²SCAN+rVV10 single point (10 atoms, 40 k-points, spin-polarised): 97 s on 4 vCPUs (AMD EPYC).", "r²SCAN+rVV10 single point (10 atoms, 180 k-points, spin-polarised, light settings): 4.8 min on 16 vCPUs (AMD EPYC).", "r²SCAN+rVV10 relaxation, 8 runs (spin-polarised): from 34 s (10 atoms, 360 k-points, 4 steps) to 3.4 min (20 atoms, 192 k-points, 7 steps) on 16 vCPUs, summing to 12 min.", "r²SCAN+rVV10 single point, 40 runs (light settings): from 7 s (10 atoms, 192 k-points) to 55 s (20 atoms, 120 k-points, spin-polarised) on 16 vCPUs, summing to 14 min.", "r²SCAN+rVV10 single point with band energies, 3 runs (20 atoms, 192 k-points, spin-polarised): from 63 s (bands at 45 k-points) to 2.2 min (bands at 157 k-points) on 16 vCPUs (AMD EPYC), summing to 4.5 min.", "r²SCAN+rVV10 single point with density of states (20 atoms, 42 k-points, 336-point k-mesh for the density of states, spin-polarised): 62 s on 16 vCPUs (AMD EPYC).", "r²SCAN+rVV10+SOC single point with density of states (20 atoms, 42 k-points, 336-point k-mesh for the density of states): 3.2 min on 16 vCPUs (AMD EPYC).", "r²SCAN+rVV10+SOC single point with band energies (20 atoms, 42 k-points, bands at 16 k-points): 93 s on 16 vCPUs (AMD EPYC).", "Together these used 11 vCPU-hours."]}}